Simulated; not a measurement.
{"formula": "VMnIr6", "space_group": "P4/mmm", "property": "plasma frequency and Fermi velocity", "method": {"name": "r²SCAN", "program": "The DFT code and BoltzTraP2 26.3.1", "known_error": "In our tests on 28 metals, its plasma frequencies missed the measured ones by 13% in the median and were mostly too high, most of all in the magnets Fe and FeSn, at 1.7 and 2.6 times the measured."}, "notes": ["BoltzTraP2 interpolated the bands from 1125 irreducible k-points. The sums over the Fermi surface are at 300 K, without spin–orbit coupling. The plasma frequency is Drude's, unscreened. All electrons are taken to have one mean free path λ, which isn't calculated. Correlations that make electrons heavier are left out.", "These are the figures of the magnetic order that is given, and can change much with that order.", "The remaining notes are on the crystal's structure and ground state.", "r²SCAN can give a metal moments that are too large, or that the real one lacks, and can choose the wrong order."], "structure": {"cell": {"a": 5.398, "c": 3.811}, "sites": [["V", "1a", 0, 0, 0], ["Mn", "1c", 0.5, 0.5, 0], ["Ir", "2f", 0, 0.5, 0], ["Ir", "4k", 0.2471, 0.2471, 0.5]], "relaxed_in": "r²SCAN", "starting_structure": "a calculated one from the Alexandria database"}, "values": {"plasma_frequency_eV": 5.1, "rms_fermi_velocity_1e5_m_per_s": 4.22, "resistivity_times_mean_free_path_1e-16_ohm_m2": 9.04, "lowest_plasma_frequency_eV": 4.7, "highest_plasma_frequency_eV": 5.28, "resistivity_times_mean_free_path_along_best_axis_1e-16_ohm_m2": 8.44, "resistivity_times_mean_free_path_along_worst_axis_1e-16_ohm_m2": 10.5, "spin_polarisation_of_current_percent": 10}, "ground_state": {"method": "r²SCAN", "program": "dft", "energy_above_hull_meV_per_atom": 9, "magnetic_order": "ferromagnetic"}, "notes_on_the_results": {"notes": ["The plasma frequency is 5.28 eV in the ab plane and 4.70 along c, with a root mean square of 5.10.", "The resistivity times λ is 8.44 × 10⁻¹⁶ Ω m² in the ab plane and 10.5 along c, with a harmonic mean of 9.04.", "The mean plasma frequency is 3.78 eV for the majority spin and 3.42 eV for the minority spin, which add in squares. In these sums the two spins have 0.56 and 0.22 states per eV and atom, with root-mean-square velocities of 3.69 and 5.31 × 10⁵ m/s. With one relaxation time, the current's spin polarisation is 10%, in favour of the majority spin."]}, "run_times": {"this_property": ["r²SCAN single point with band energies, 8 runs (8 atoms, 896 k-points, spin-polarised): from 15 s (bands at 80 k-points) to 26 s (bands at 320 k-points) on 16 vCPUs (AMD EPYC), summing to 2.8 min.", "BoltzTraP2, band interpolation and Boltzmann transport, 4 runs (8 atoms, 19 bands): from 14 s (441 irreducible k-points) to 29 s (1,125 irreducible k-points) on 4 vCPUs (AMD EPYC), summing to 78 s.", "Together these used 49 vCPU-minutes."]}}